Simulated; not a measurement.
{"step": "SiF3CH3* → CH3* + SiF3*", "face": "CoSi₂(111)", "about": "Part of a network of reactions for the thermal atomic layer deposition of CoSi2 on itself. The slab was cut from the crystal at rev-vdW-DF2's lattice (a = 5.349 Å), and is 10.7 Å thick, with its lowest 50% of atoms held and Si outermost. In rev-vdW-DF2 it had the lowest surface energy of 18 endings of 9 low-index faces that aren't polar, each in its smallest cell, at chemical potentials midway between those of the film's equilibria with its two neighbouring solids. In rev-vdW-DF2's tests of this slab with Cl, CO and an adatom, a finer k-mesh than the energies' moved an energy of adsorption by up to 0.02 eV (1.6%), a wider cell (where the site was the same) by 0.01 eV (1.2%), and more held layers by 0.09 eV (7.5%), where the percentages are of those energies' mean size.", "method": "Plane-wave PAW DFT in our DFT code. rev-vdW-DF2 made the structures and vibrations, from starts that learned potentials proposed, and r²SCAN+rVV10, optB88-vdW and RPBE are single points on those structures. optB88-vdW is close kin to rev-vdW-DF2, so their agreement shows little, and RPBE has no dispersion, so it binds large fragments too weakly. A star marks what is adsorbed. Each fragment is alone in its cell on a clean face, where a film that grows is crowded and rough. Energies are electronic, with no zero-point energy unless they say so. The slab is Co36Si72, with its lowest 54 atoms held, in a cell of 1.12 nm² by 30 Å, with a dipole correction. Its k-mesh is 2×2 shifted for structures and 3×3 shifted for energies, which are extrapolated from a Gaussian smearing of 0.2 eV. Each energy had a search for lower electronic states. rev-vdW-DF2's also tested for a magnet, and the other methods have spin only where it found one. Wavenumbers are with the slab held still, so by the reduced mass the stretch of a bond to one of its atoms is too low, by up to about half where that atom is much the lighter. Reactants and products are each at their lowest found, and apart, from runs that aren't among those timed here. For a metal complex that any cycle doses, a whole silane, H2, O2, O3 and N2O, that is only among the forms in which it lands from the gas. Free molecules and solids were relaxed in rev-vdW-DF2 too, in cells and meshes of their own, and each method has one cutoff for them and the slab. Atoms count as bonded within 1.22 times the sum of their covalent radii plus 0.1 Å, and hollows of different stacking aren't told apart.", "search": "The learned potential PET-MAD began 18 scans and 40 guesses with the bonds half made, and refined the lowest, which it also tried at 24 other places. Another learned potential climbed from 32 copies of the lowest tops. DFT tried 3 of the lowest paths, and a lower one may exist. Moves between sites and conformers are taken to be faster than the step. One calculator jumped between all these structures, which is the likely cause of any warning on its trajectory's energy.", "known_errors": ["Against 15 barriers of small molecules on Ru, Rh, Ir and NiAl, derived from measurements (three are those of functionals that match molecular beams, one of them RPBE), the mean absolute error was 0.41 eV (46% of the mean size) in rev-vdW-DF2, 0.50 (55%) in r²SCAN+rVV10, 0.35 (39%) in optB88-vdW and 0.16 (18%) in RPBE. On average rev-vdW-DF2 put the 7 from the gas 0.56 eV (77%) too low, the 5 splittings on the surface 0.29 eV (31%) too low and the 3 recombinations 0.28 eV (22%) too high. In rev-vdW-DF2, 29 differences between them of over 0.2 eV (0.87 on average) were 58% off, and 86% had the right sign. So rev-vdW-DF2 missed our pass mark (0.2 eV and 25%, with differences under 50% off and 85% right in sign). RPBE met it. Trends between faces are barely tested. No measured case had a halogen, a precursor or a large ligand, or was on Mo or a silicide.", "A random 162 steps were searched again on PET-MAD alone, about three times as hard and from another seed. In rev-vdW-DF2 its top was over 0.1 eV lower (about 14% of a typical barrier) in 24, and that much higher in 11. Only 10 of the lower ones were converged saddles that lead to the products, and those were at most 0.5 eV lower.", "As a test of the program alone, VASP made r²SCAN+rVV10 single points on the same structures for 1099 steps of smaller fragments without spin. Its barriers differed from our DFT code's by a mean 0.004 eV (0.6% of their mean size), and by at most 0.03."], "outcome": "The top is a saddle that was converged on DFT's forces, with a negative curvature along its mode. DFT relaxations from its two sides gave the structures before and after it. Those could stop at 0.05 eV/Å, so either may be a shelf and no true minimum.", "top_above_the_reactants_eV": {"rev-vdW-DF2": 2.06, "r²SCAN+rVV10": 2.01, "optB88-vdW": 2.17, "RPBE": 2.45, "range": "0.44 eV, 20% of their mean size (0.16 eV without RPBE)"}, "top_above_the_free_molecule_eV": {"rev-vdW-DF2": 1.78, "r²SCAN+rVV10": 1.71, "optB88-vdW": 1.81, "RPBE": 2.56, "range": "0.85 eV, 43% of their mean size (0.10 eV without RPBE)", "signs": "agree"}, "reaction_energy_eV": {"rev-vdW-DF2": -0.48, "r²SCAN+rVV10": -0.71, "optB88-vdW": -0.39, "RPBE": -0.11, "range": "0.60 eV, 142% of their mean size (0.32 eV without RPBE)", "signs": "agree"}, "rates": {"about": "By transition-state theory, at kT/h over the highest in free energy of the top and the two sides, with no tunnelling, diffusion or count of equivalent paths. Where two fragments meet, a constant is per site, and is to be multiplied by both coverages. The adsorbate's atoms vibrate harmonically on a rigid slab, with imaginary modes and those under 50 cm⁻¹ raised to that, which understates the entropy of what is loosely bound.", "°C": [200, 300, 400], "forward": {"rev-vdW-DF2_zero_point_change_to_the_top_eV": -0.07, "rev-vdW-DF2_prefactor_over_the_top_at_300_°C_per_s": "2.1e+11", "log10_rate_constant_per_s": {"rev-vdW-DF2": [-9.8, -6.1, -3.5], "r²SCAN+rVV10": [-9.3, -5.7, -3.2], "optB88-vdW": [-11.0, -7.1, -4.4], "RPBE": [-14.1, -9.6, -6.5], "range": [4.8, 3.9, 3.3], "range_without_RPBE": [1.7, 1.4, 1.2]}}, "backward": {"rev-vdW-DF2_zero_point_change_to_the_top_eV": -0.05, "rev-vdW-DF2_prefactor_over_the_top_at_300_°C_per_s": "2.8e+12", "log10_rate_constant_per_s": {"rev-vdW-DF2": [-14.0, -9.4, -6.1], "r²SCAN+rVV10": [-16.0, -11.0, -7.5], "optB88-vdW": [-14.3, -9.6, -6.3], "RPBE": [-14.3, -9.7, -6.4], "range": [2.0, 1.6, 1.4], "range_without_RPBE": [2.0, 1.6, 1.4]}}, "from_the_gas": {"about": "Of an ideal gas that is trapped at every collision, and then either leaves or takes this step, on 15 sites a nm².", "collisions_per_site_and_s_at_10_Pa": [8100.0, 7300.0, 6800.0], "log10_chance_per_collision": {"rev-vdW-DF2": [-22.9, -19.5, -17.1], "r²SCAN+rVV10": [-22.0, -18.8, -16.5], "optB88-vdW": [-23.1, -19.7, -17.2], "RPBE": [-31.2, -26.3, -22.9], "range": [9.2, 7.5, 6.4], "range_without_RPBE": [1.1, 0.9, 0.7]}}}, "in_rev-vdW-DF2": {"apart": {"SiF3CH3*": "no bond to the slab", "CH3*": "C to 1 Si", "SiF3*": "Si to 1 Co and 3 Si"}, "along_the_path": {"before": {"eV_against_the_top_on_the_structures_mesh": -2.05, "parting_C1–Si5_Å": 1.83, "bonded": "no bond to the slab"}, "top": {"eV_against_the_top_on_the_structures_mesh": 0.0, "parting_C1–Si5_Å": 2.2, "bonded": "H to 1 Co; Si to 1 Si"}, "after": {"eV_against_the_top_on_the_structures_mesh": -1.83, "parting_C1–Si5_Å": 3.59, "bonded": "C to 1 Si; Si to 1 Si"}}, "at_the_top": {"bonds_to_the_slab_Å": {"H3–Co(s)": [1.82], "Si5–Si(s)": [2.5]}, "own_bonds_Å": {"C1–H2": 1.1, "C1–H3": 1.13, "C1–H4": 1.09, "C1–Si5": 2.2, "Si5–F6": 1.61, "Si5–F7": 1.63, "Si5–F8": 1.61}, "bader_charge_e": -0.26, "bader_charges_e": {"C1": -0.48, "H2": 0.07, "H3": 0.02, "H4": 0.07, "Si5": 2.62, "F6": -0.85, "F7": -0.86, "F8": -0.85}, "work_function_eV": {"clean": 5.15, "with_it": 5.75}, "d_band_centre_of_the_bonded_atoms_when_clean_eV": -1.26, "largest_move_of_a_slab_atom_Å": 0.15, "wavenumbers_cm-1": "394i 25 50 54 120 133 166 232 266 317 328 408 475 676 752 756 808 870 959 1250 1365 2559 2999 3099", "structure_Å": "C1 0.00 0.00 1.82; H2 -0.65 0.47 2.57; H3 -0.54 -0.81 1.25; H4 0.86 0.59 1.49; Si5 1.34 -1.60 2.52; F6 1.94 -0.54 3.58; F7 2.54 -2.70 2.60; F8 0.12 -2.45 3.15; Co(s) -0.56 -0.47 -0.54; Si(s) 1.44 -1.66 0.02"}}, "notes": ["SiF3CH3* is taken as it lands from the gas, with no full bond from its Si to the slab. A form with one may be much lower, and may be the one in which it lands on another face.", "In RPBE the reactant lies above the free molecule at this structure, so that method's rates here mean little."], "run_times": ["a search for a fragment's poses with the learned potential PET-MAD (116 atoms): 2,273 s on 16 vCPUs (Intel Xeon).", "a search for a step's saddles with the learned potential PET-MAD (116 atoms): 2,849 s on 16 vCPUs (AMD EPYC).", "rev-vdW-DF2 search for a saddle and its ends in our DFT code, with the learned potential PET-MAD choosing the steps, 3 runs (116 atoms): 741 to 18,228 s each on 16 vCPUs (AMD EPYC, Intel Xeon).", "rev-vdW-DF2 relaxation of a slab in our DFT code (108 atoms): 32 s on 16 vCPUs (AMD EPYC).", "rev-vdW-DF2 single point on a slab in our DFT code, with a search for lower electronic states, 3 runs (108 to 116 atoms): 27 to 418 s each on 16 vCPUs (AMD EPYC).", "r²SCAN+rVV10 single point on a slab in our DFT code, with a search for lower electronic states, 2 runs (108 to 116 atoms): 159 to 339 s each on 16 vCPUs (AMD EPYC, Intel Xeon).", "optB88-vdW single point on a slab in our DFT code, with a search for lower electronic states, 2 runs (108 to 116 atoms): 43 to 68 s each on 16 vCPUs (AMD EPYC).", "RPBE single point on a slab in our DFT code, with a search for lower electronic states, 2 runs (108 to 116 atoms): 38 to 75 s each on 16 vCPUs (AMD EPYC, Intel Xeon).", "searches for saddles and their ends with a learned potential, and not DFT (116 atoms): 24 s on one shared H100.", "rev-vdW-DF2 relaxation of a held top in our DFT code, with the learned potential PET-MAD choosing the steps (116 atoms): 261 s on 16 vCPUs (Intel Xeon).", "rev-vdW-DF2 force constants of an adsorbate by finite differences in our DFT code, 2 runs (116 atoms): 328 to 462 s each on 16 vCPUs (AMD EPYC)."]}